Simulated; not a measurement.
{"formula": "LuSe", "space_group": "Fm-3m", "property": "Bader charges", "method": {"name": "r²SCAN, with Bader's analysis of the density", "program": "our DFT code", "known_error": "In our tests on over 100 crystals, our DFT code's and VASP's mean charges of an element differed by 0.01 e in the median, and by about 0.3 e at most, in perchlorates, where our DFT code's match a calculation with all the electrons."}, "notes": ["A Bader charge is not an oxidation state: in a salt it's usually smaller, and in an alloy it also counts how the atoms share the space.", "Our own script averages the atoms' charges, and gives any maximum of the density on a bond between two like atoms of a non-metal or metalloid to those atoms.", "Electrons between the atoms, as in an electride, count as an atom's unless the density has a maximum there."], "caution": "The crystal's structure or ground state is in some doubt; see the notes after the results.", "structure": {"cell": {"a": 5.606}, "sites": [["Lu", "4a", 0, 0, 0], ["Se", "4b", 0.5, 0.5, 0.5]], "relaxed_in": "r²SCAN", "starting_structure": "a measured one from the Crystallography Open Database"}, "values": {"mean_charges_e": {"Lu": 1.65, "Se": -1.65}, "mean_basin_volumes_Å3": {"Lu": 15.1, "Se": 28.9}}, "ground_state": {"method": "r²SCAN", "program": "our DFT code", "energy_above_hull_meV_per_atom": 48, "magnetic_order": "none"}, "notes_on_the_results": {"notes": ["The remaining notes are on the crystal's structure and ground state.", "Learned potentials relaxed some other structures of this formula and put them higher, and DFT didn't calculate them, so one may still be lower."]}, "run_times": {"this_property": ["Our DFT code, r²SCAN single point with Bader charges (2 atoms, 17×17×17 k-mesh): 8 s on 4 vCPUs (AMD EPYC)."]}}